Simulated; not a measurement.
{"formula": "CaGaSbO5", "space_group": "C2/c", "property": "Bader charges", "method": {"name": "r²SCAN, with Bader's analysis of the density", "program": "our DFT code", "known_error": "In our tests on over 100 crystals, our DFT code's and VASP's mean charges of an element differed by 0.01 e in the median, and by about 0.3 e at most, in perchlorates, where our DFT code's match a calculation with all the electrons."}, "notes": ["A Bader charge is not an oxidation state: in a salt it's usually smaller, and in an alloy it also counts how the atoms share the space.", "Our own script averages the atoms' charges, and gives any maximum of the density on a bond between two like atoms of a non-metal or metalloid to those atoms.", "The values leave out spin–orbit coupling.", "The remaining notes are on the crystal's structure and ground state.", "The gap in r²SCAN is typically 20 to 30% too narrow, by our tests."], "values": {"mean_charges_e": {"Ca": 1.65, "Ga": 1.95, "Sb": 3.13, "O": -1.34}, "mean_basin_volumes_Å3": {"Ca": 12.4, "Ga": 8.8, "Sb": 8.7, "O": 14.4}}, "structure": {"cell": {"a": 6.73, "b": 9.093, "c": 7.323, "beta": 114.33}, "sites": [["Ca", "4e", 0, 0.333, 0.25], ["Ga", "4e", 0, 0.6858, 0.25], ["Sb", "4a", 0, 0, 0], ["O", "4e", 0, 0.0781, 0.25], ["O", "8f", 0.1069, 0.2011, 0.6037], ["O", "8f", 0.1917, 0.4472, 0.9219]], "relaxed_in": "r²SCAN", "starting_structure": "a calculated one from the Alexandria database"}, "ground_state": {"method": "r²SCAN", "program": "our DFT code", "energy_above_hull_meV_per_atom": 0, "magnetic_order": "none"}, "run_times": {"this_property": ["Our DFT code, r²SCAN single point with Bader charges (16 atoms, 192 k-points): 9 s on 16 vCPUs (AMD EPYC)."]}}